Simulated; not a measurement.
{"material": "amorphous Ti₀.₉Si₀.₁O₂ on GaN", "family": "amorphous insulators on GaN and silicon carbide", "design": {"channel": "GaN", "host": "Ti", "guest": "Si", "share": 0.1, "nitrogen": 0}, "what": "one periodic stack of amorphous Ti₀.₉Si₀.₁O₂ and GaN(0001), with two interfaces", "formula": "Ga120Ti33H18N120O83Si4", "method": "Quenched from the melt with the learned potential PET-MAD, and partly relaxed in r²SCAN with the channel's inner planes held. The barriers use this stack's line-up, HSE06 edges for the channel, and dielectric-dependent PBE0 edges for the vibrating glass. The channel is two mirrored halves, whose backs are capped with hydrogen and face each other across a gap.", "check_against_measurements": {"summary": "Barriers for holes were compared with 18 photoemission values from three groups, mostly of simple oxides on GaN. A change of insulator within one group's values was 0.63 eV off, against 1.03 eV for predicting no change, but among the metal oxides alone it was hardly better than predicting no change. Barriers for electrons failed the same check (1.6 eV off, no better than no change), and oxynitrides, the interface's own dipole and the other properties are unchecked.", "properties": {"barrier for holes": {"bar": "missed, with an error in a change of 0.63 eV, where 0.5 was allowed and predicting no change gives 1.03", "least_change_taken_as_resolved": "0.65 eV"}}, "failed": {"barrier for electrons": "an error in a change of 1.63 eV, against a bar of 0.50 and 1.60 for predicting no change"}}, "known_limit": "Against 12 measured cases on GaN and SiC, ten of this method's conduction edges were within about 0.8 eV, as often high as low. MgO's was about 3 eV too low, and that of an oxide of Al and Ti 1.5 eV too high. So a change in the barrier for electrons between insulators was no better than predicting none.", "caveats": ["By our own rule, a cell is partly crystallised if its cations' strongest Bragg peak is over half a perfect crystal's. Glassy ones have 0.15 to 0.4 of it, and some lie between.", "The hybrid's gaps of these glasses can miss those of real films by about 2 eV either way. Silica's is 9.9 eV against a measured 8.9 (Afanas'ev and Stesmans, 2000), and MgO's barriers on GaN are 2.3 eV for holes and 0.1 for electrons, against a measured 1.2 and 2.8 (Supardan and colleagues, 2019)."], "against_photoemission": "This very pair wasn't compared. In the check's TiO₂ on GaN, the insulator's conduction edge over the channel's valence edge is 0.53 eV above one group's measured value, and the barrier for holes is 0.34 eV above one group's measured value. This design may miss by another amount.", "quench_ps": 13.8, "partly_crystallised": false, "strongest_bragg_peak_of_the_cations": 0.246, "barriers_ev": {"electrons": 0.767, "holes": 1.079}, "r2scan_gap_at_one_k_point_ev": 2.364, "largest_force_left_ev_angstrom": 0.105, "structure_from_learned_potential": {"lattice_angstrom": [[9.567, 5.524, 0.0], [-9.567, 5.524, 0.0], [0.0, 0.0, 46.221]], "sites_fractional": [["Ga", 0.9984, 0.5023, 0.607], ["Ga", 0.1681, 0.8327, 0.608], ["Ga", 0.9997, 0.0006, 0.6077], ["Ga", 0.1624, 0.3359, 0.6081], ["Ga", 0.3356, 0.67, 0.6061], ["Ga", 0.331, 0.166, 0.6056], ["Ga", 0.4928, 0.4975, 0.6083], ["Ga", 0.6671, 0.8372, 0.6092], ["Ga", 0.4984, 0.0012, 0.6035], ["Ga", 0.6641, 0.3354, 0.6051], ["Ga", 0.8305, 0.6656, 0.6082], ["Ga", 0.8299, 0.1685, 0.6057], ["N", 0.1665, 0.6664, 0.5933], ["N", 0.3304, 0.9981, 0.5921], ["N", 0.163, 0.1694, 0.5936], ["N", 0.3286, 0.5001, 0.5932], ["N", 0.5039, 0.836, 0.5921], ["N", 0.4963, 0.3344, 0.5928], ["N", 0.6621, 0.6674, 0.5951], ["N", 0.8331, 0.0011, 0.5941], ["N", 0.6653, 0.1685, 0.5915], ["N", 0.8323, 0.5017, 0.593], ["N", 0.9996, 0.8329, 0.5943], ["N", 0.997, 0.3346, 0.5927], ["Ga", 0.1668, 0.6667, 0.5511], ["Ga", 0.3323, 0.9992, 0.5503], ["Ga", 0.1657, 0.1673, 0.5512], ["Ga", 0.3325, 0.4996, 0.5512], ["Ga", 0.5011, 0.8333, 0.5504], ["Ga", 0.4993, 0.3337, 0.5507], ["Ga", 0.6657, 0.6668, 0.5519], ["Ga", 0.833, 0.9997, 0.5513], ["Ga", 0.667, 0.1671, 0.55], ["Ga", 0.8337, 0.5006, 0.5508], ["Ga", 0.0001, 0.8331, 0.5516], ["Ga", 0.0002, 0.3339, 0.5509], ["N", 0.0, 0.5, 0.537], ["N", 0.1667, 0.8333, 0.537], ["N", 0.0, 0.0, 0.537], ["N", 0.1667, 0.3333, 0.537], ["N", 0.3333, 0.6667, 0.537], ["N", 0.3333, 0.1667, 0.537], ["N", 0.5, 0.5, 0.537], ["N", 0.6667, 0.8333, 0.537], ["N", 0.5, 0.0, 0.537], ["N", 0.6667, 0.3333, 0.537], ["N", 0.8333, 0.6667, 0.537], ["N", 0.8333, 0.1667, 0.537], ["Ga", 0.0, 0.5, 0.4946], ["Ga", 0.1667, 0.8333, 0.4946], ["Ga", 0.0, 0.0, 0.4946], ["Ga", 0.1667, 0.3333, 0.4946], ["Ga", 0.3333, 0.6667, 0.4946], ["Ga", 0.3333, 0.1667, 0.4946], ["Ga", 0.5, 0.5, 0.4946], ["Ga", 0.6667, 0.8333, 0.4946], ["Ga", 0.5, 0.0, 0.4946], ["Ga", 0.6667, 0.3333, 0.4946], ["Ga", 0.8333, 0.6667, 0.4946], ["Ga", 0.8333, 0.1667, 0.4946], ["N", 0.1667, 0.6667, 0.4808], ["N", 0.3333, 1.0, 0.4808], ["N", 0.1667, 0.1667, 0.4808], ["N", 0.3333, 0.5, 0.4808], ["N", 0.5, 0.8333, 0.4808], ["N", 0.5, 0.3333, 0.4808], ["N", 0.6667, 0.6667, 0.4808], ["N", 0.8333, 1.0, 0.4808], ["N", 0.6667, 0.1667, 0.4808], ["N", 0.8333, 0.5, 0.4808], ["N", 0.0, 0.8333, 0.4808], ["N", 1.0, 0.3333, 0.4808], ["Ga", 0.1667, 0.6667, 0.4385], ["Ga", 0.3333, 1.0, 0.4385], ["Ga", 0.1667, 0.1667, 0.4385], ["Ga", 0.3333, 0.5, 0.4385], ["Ga", 0.5, 0.8333, 0.4385], ["Ga", 0.5, 0.3333, 0.4385], ["Ga", 0.6667, 0.6667, 0.4385], ["Ga", 0.8333, 1.0, 0.4385], ["Ga", 0.6667, 0.1667, 0.4385], ["Ga", 0.8333, 0.5, 0.4385], ["Ga", 0.0, 0.8333, 0.4385], ["Ga", 1.0, 0.3333, 0.4385], ["N", 0.0, 0.5, 0.4246], ["N", 0.1667, 0.8333, 0.4246], ["N", 0.0, 0.0, 0.4246], ["N", 0.1667, 0.3333, 0.4246], ["N", 0.3333, 0.6667, 0.4246], ["N", 0.3333, 0.1667, 0.4246], ["N", 0.5, 0.5, 0.4246], ["N", 0.6667, 0.8333, 0.4246], ["N", 0.5, 0.0, 0.4246], ["N", 0.6667, 0.3333, 0.4246], ["N", 0.8333, 0.6667, 0.4246], ["N", 0.8333, 0.1667, 0.4246], ["Ga", 0.0, 0.5, 0.3823], ["Ga", 0.1667, 0.8333, 0.3823], ["Ga", 0.0, 0.0, 0.3823], ["Ga", 0.1667, 0.3333, 0.3823], ["Ga", 0.3333, 0.6667, 0.3823], ["Ga", 0.3333, 0.1667, 0.3823], ["Ga", 0.5, 0.5, 0.3823], ["Ga", 0.6667, 0.8333, 0.3823], ["Ga", 0.5, 0.0, 0.3823], ["Ga", 0.6667, 0.3333, 0.3823], ["Ga", 0.8333, 0.6667, 0.3823], ["Ga", 0.8333, 0.1667, 0.3823], ["N", 0.1667, 0.6667, 0.3684], ["N", 0.3333, 1.0, 0.3684], ["N", 0.1667, 0.1667, 0.3684], ["N", 0.3333, 0.5, 0.3684], ["N", 0.5, 0.8333, 0.3684], ["N", 0.5, 0.3333, 0.3684], ["N", 0.6667, 0.6667, 0.3684], ["N", 0.8333, 1.0, 0.3684], ["N", 0.6667, 0.1667, 0.3684], ["N", 0.8333, 0.5, 0.3684], ["N", 0.0, 0.8333, 0.3684], ["N", 1.0, 0.3333, 0.3684], ["H", 0.3333, 1.0, 0.3464], ["H", 0.1667, 0.1667, 0.3464], ["H", 0.3333, 0.5, 0.3464], ["H", 0.5, 0.8333, 0.3464], ["H", 0.6667, 0.6667, 0.3464], ["H", 0.6667, 0.1667, 0.3464], ["H", 0.8333, 0.5, 0.3464], ["H", 0.0, 0.8333, 0.3464], ["H", 1.0, 0.3333, 0.3464], ["Ga", 0.9985, 0.5012, 0.999], ["Ga", 0.159, 0.8311, 0.999], ["Ga", 0.9957, 0.9973, 0.0003], ["Ga", 0.1654, 0.332, 0.0012], ["Ga", 0.3294, 0.6662, 0.0026], ["Ga", 0.3321, 0.1674, 0.9992], ["Ga", 0.5011, 0.5, 0.9992], ["Ga", 0.6591, 0.8309, 0.0028], ["Ga", 0.4998, 0.9983, 0.0007], ["Ga", 0.6665, 0.328, 0.001], ["Ga", 0.8268, 0.6632, 0.0003], ["Ga", 0.8308, 0.1634, 0.9991], ["N", 0.1601, 0.6669, 0.0146], ["N", 0.3299, 0.9991, 0.0122], ["N", 0.1647, 0.1641, 0.0141], ["N", 0.3339, 0.4976, 0.0138], ["N", 0.493, 0.8321, 0.016], ["N", 0.5009, 0.3329, 0.0133], ["N", 0.6621, 0.6643, 0.0147], ["N", 0.8291, 0.9976, 0.0141], ["N", 0.6671, 0.1636, 0.015], ["N", 0.8318, 0.4981, 0.0138], ["N", 0.9926, 0.8305, 0.0139], ["N", 0.9983, 0.3333, 0.0129], ["Ga", 0.165, 0.6668, 0.0563], ["Ga", 0.3327, 0.9997, 0.0554], ["Ga", 0.1667, 0.1661, 0.0562], ["Ga", 0.3341, 0.4996, 0.0562], ["Ga", 0.4991, 0.8336, 0.0572], ["Ga", 0.5003, 0.3335, 0.0558], ["Ga", 0.6661, 0.6658, 0.0565], ["Ga", 0.8332, 0.0002, 0.0562], ["Ga", 0.6672, 0.1662, 0.0565], ["Ga", 0.8337, 0.4999, 0.0559], ["Ga", 0.999, 0.8329, 0.0559], ["Ga", 0.9994, 0.3336, 0.0557], ["N", 0.0, 0.5, 0.07], ["N", 0.1667, 0.8333, 0.07], ["N", 0.0, 0.0, 0.07], ["N", 0.1667, 0.3333, 0.07], ["N", 0.3333, 0.6667, 0.07], ["N", 0.3333, 0.1667, 0.07], ["N", 0.5, 0.5, 0.07], ["N", 0.6667, 0.8333, 0.07], ["N", 0.5, 0.0, 0.07], ["N", 0.6667, 0.3333, 0.07], ["N", 0.8333, 0.6667, 0.07], ["N", 0.8333, 0.1667, 0.07], ["Ga", 0.0, 0.5, 0.1124], ["Ga", 0.1667, 0.8333, 0.1124], ["Ga", 0.0, 0.0, 0.1124], ["Ga", 0.1667, 0.3333, 0.1124], ["Ga", 0.3333, 0.6667, 0.1124], ["Ga", 0.3333, 0.1667, 0.1124], ["Ga", 0.5, 0.5, 0.1124], ["Ga", 0.6667, 0.8333, 0.1124], ["Ga", 0.5, 0.0, 0.1124], ["Ga", 0.6667, 0.3333, 0.1124], ["Ga", 0.8333, 0.6667, 0.1124], ["Ga", 0.8333, 0.1667, 0.1124], ["N", 0.1667, 0.6667, 0.1262], ["N", 0.3333, 1.0, 0.1262], ["N", 0.1667, 0.1667, 0.1262], ["N", 0.3333, 0.5, 0.1262], ["N", 0.5, 0.8333, 0.1262], ["N", 0.5, 0.3333, 0.1262], ["N", 0.6667, 0.6667, 0.1262], ["N", 0.8333, 1.0, 0.1262], ["N", 0.6667, 0.1667, 0.1262], ["N", 0.8333, 0.5, 0.1262], ["N", 0.0, 0.8333, 0.1262], ["N", 1.0, 0.3333, 0.1262], ["Ga", 0.1667, 0.6667, 0.1686], ["Ga", 0.3333, 1.0, 0.1686], ["Ga", 0.1667, 0.1667, 0.1686], ["Ga", 0.3333, 0.5, 0.1686], ["Ga", 0.5, 0.8333, 0.1686], ["Ga", 0.5, 0.3333, 0.1686], ["Ga", 0.6667, 0.6667, 0.1686], ["Ga", 0.8333, 1.0, 0.1686], ["Ga", 0.6667, 0.1667, 0.1686], ["Ga", 0.8333, 0.5, 0.1686], ["Ga", 0.0, 0.8333, 0.1686], ["Ga", 1.0, 0.3333, 0.1686], ["N", 0.0, 0.5, 0.1824], ["N", 0.1667, 0.8333, 0.1824], ["N", 0.0, 0.0, 0.1824], ["N", 0.1667, 0.3333, 0.1824], ["N", 0.3333, 0.6667, 0.1824], ["N", 0.3333, 0.1667, 0.1824], ["N", 0.5, 0.5, 0.1824], ["N", 0.6667, 0.8333, 0.1824], ["N", 0.5, 0.0, 0.1824], ["N", 0.6667, 0.3333, 0.1824], ["N", 0.8333, 0.6667, 0.1824], ["N", 0.8333, 0.1667, 0.1824], ["Ga", 0.0, 0.5, 0.2248], ["Ga", 0.1667, 0.8333, 0.2248], ["Ga", 0.0, 0.0, 0.2248], ["Ga", 0.1667, 0.3333, 0.2248], ["Ga", 0.3333, 0.6667, 0.2248], ["Ga", 0.3333, 0.1667, 0.2248], ["Ga", 0.5, 0.5, 0.2248], ["Ga", 0.6667, 0.8333, 0.2248], ["Ga", 0.5, 0.0, 0.2248], ["Ga", 0.6667, 0.3333, 0.2248], ["Ga", 0.8333, 0.6667, 0.2248], ["Ga", 0.8333, 0.1667, 0.2248], ["N", 0.1667, 0.6667, 0.2386], ["N", 0.3333, 1.0, 0.2386], ["N", 0.1667, 0.1667, 0.2386], ["N", 0.3333, 0.5, 0.2386], ["N", 0.5, 0.8333, 0.2386], ["N", 0.5, 0.3333, 0.2386], ["N", 0.6667, 0.6667, 0.2386], ["N", 0.8333, 1.0, 0.2386], ["N", 0.6667, 0.1667, 0.2386], ["N", 0.8333, 0.5, 0.2386], ["N", 0.0, 0.8333, 0.2386], ["N", 1.0, 0.3333, 0.2386], ["H", 0.3333, 1.0, 0.2607], ["H", 0.1667, 0.1667, 0.2607], ["H", 0.3333, 0.5, 0.2607], ["H", 0.5, 0.8333, 0.2607], ["H", 0.6667, 0.6667, 0.2607], ["H", 0.6667, 0.1667, 0.2607], ["H", 0.8333, 0.5, 0.2607], ["H", 0.0, 0.8333, 0.2607], ["H", 1.0, 0.3333, 0.2607], ["Ti", 0.168, 0.7688, 0.6849], ["Ti", 0.6429, 0.1775, 0.6657], ["Ti", 0.9961, 0.1507, 0.9397], ["O", 0.3438, 0.2099, 0.96], ["O", 0.2892, 0.6444, 0.9647], ["Ti", 0.3415, 0.4085, 0.6788], ["O", 0.3746, 0.4171, 0.8998], ["O", 0.3228, 0.2984, 0.7859], ["Ti", 0.8494, 0.9341, 0.6782], ["O", 0.1954, 0.3705, 0.86], ["O", 0.9887, 0.9824, 0.6484], ["O", 0.3754, 0.8666, 0.8081], ["O", 0.046, 0.1268, 0.754], ["O", 0.5543, 0.5488, 0.7675], ["O", 0.1374, 0.4621, 0.7639], ["O", 0.6483, 0.6912, 0.9183], ["O", 0.7548, 0.516, 0.699], ["O", 0.5163, 0.0064, 0.6439], ["O", 0.142, 0.4542, 0.9089], ["O", 0.1282, 0.3365, 0.6481], ["O", 0.3832, 0.6761, 0.9134], ["Ti", 0.7331, 0.9478, 0.817], ["O", 0.6305, 0.7583, 0.8058], ["O", 0.6948, 0.061, 0.7955], ["O", 0.858, 0.0698, 0.7057], ["O", 0.9914, 0.5053, 0.9578], ["O", 0.7707, 0.7617, 0.6915], ["O", 0.1906, 0.9898, 0.7996], ["O", 0.3389, 0.6455, 0.8544], ["O", 0.8218, 0.6846, 0.7934], ["O", 0.6155, 0.0204, 0.6939], ["Ti", 0.5059, 0.857, 0.6653], ["Ti", 0.171, 0.0383, 0.672], ["O", 0.2282, 0.3413, 0.7319], ["Ti", 0.3456, 0.9887, 0.7875], ["O", 0.364, 0.1868, 0.87], ["Ti", 0.8092, 0.4297, 0.936], ["Ti", 0.0643, 0.1634, 0.7159], ["O", 0.3151, 0.542, 0.6951], ["Ti", 0.438, 0.0004, 0.7143], ["O", 0.9826, 0.4005, 0.8329], ["Ti", 0.2395, 0.2408, 0.8776], ["O", 0.3873, 0.7142, 0.6443], ["O", 0.8225, 0.19, 0.6462], ["Si", 0.6545, 0.5736, 0.9384], ["O", 0.2519, 0.9617, 0.6969], ["Si", 0.8305, 0.6578, 0.6806], ["O", 0.5396, 0.0134, 0.9621], ["O", 0.4745, 0.4162, 0.7038], ["O", 0.0185, 0.9884, 0.701], ["Si", 0.1086, 0.8242, 0.9266], ["O", 0.1251, 0.6114, 0.7093], ["O", 0.8374, 0.5897, 0.8523], ["Ti", 0.8365, 0.5486, 0.8141], ["Si", 0.6553, 0.6348, 0.7944], ["Ti", 0.6579, 0.128, 0.9353], ["O", 0.7788, 0.6167, 0.9621], ["Ti", 0.8924, 0.7482, 0.874], ["O", 0.6395, 0.3057, 0.6441], ["Ti", 0.3743, 0.0506, 0.8905], ["O", 0.688, 0.3003, 0.9619], ["O", 0.5117, 0.1808, 0.6946], ["O", 0.5012, 0.4917, 0.9569], ["O", 0.1722, 0.1908, 0.9149], ["O", 0.6871, 0.4764, 0.9174], ["Ti", 0.9778, 0.3421, 0.6642], ["Ti", 0.1724, 0.49, 0.7218], ["Ti", 0.6743, 0.1963, 0.7775], ["O", 0.5312, 0.1323, 0.9113], ["O", 0.0048, 0.5856, 0.797], ["Ti", 0.597, 0.3657, 0.7109], ["O", 0.1663, 0.3218, 0.9601], ["O", 0.6826, 0.8755, 0.6507], ["O", 0.0421, 0.8547, 0.8522], ["O", 0.1454, 0.7074, 0.9147], ["O", 0.6138, 0.483, 0.8129], ["Ti", 0.5069, 0.369, 0.7811], ["O", 0.0298, 0.3249, 0.7039], ["O", 0.3672, 0.9156, 0.8679], ["O", 0.2245, 0.9738, 0.9138], ["O", 0.0446, 0.2672, 0.8005], ["O", 0.6459, 0.9623, 0.9117], ["O", 0.7964, 0.843, 0.8695], ["O", 0.8524, 0.2763, 0.7561], ["O", 0.6095, 0.1002, 0.7417], ["Ti", 0.0239, 0.2679, 0.8391], ["O", 0.9934, 0.739, 0.6895], ["Ti", 0.0591, 0.9783, 0.8244], ["O", 0.8069, 0.3007, 0.915], ["Ti", 0.1725, 0.2983, 0.7692], ["O", 0.9132, 0.0884, 0.9047], ["O", 0.1775, 0.8131, 0.6472], ["Ti", 0.4181, 0.824, 0.8435], ["O", 0.1144, 0.8242, 0.9611], ["O", 0.4967, 0.1702, 0.7923], ["O", 0.8465, 0.1587, 0.9587], ["O", 0.3749, 0.8276, 0.6957], ["O", 0.8057, 0.6384, 0.6466], ["Ti", 0.5586, 0.7852, 0.9291], ["Ti", 0.7736, 0.9881, 0.8798], ["O", 0.9954, 0.4924, 0.6473], ["Ti", 0.1675, 0.585, 0.9359], ["O", 0.4372, 0.458, 0.6461], ["Ti", 0.3147, 0.326, 0.9394], ["O", 0.6085, 0.9075, 0.85], ["O", 0.9009, 0.9617, 0.8093], ["O", 0.7776, 0.3627, 0.7996], ["O", 0.5986, 0.3398, 0.75], ["O", 0.2881, 0.114, 0.6431], ["O", 0.7883, 0.2924, 0.6934], ["O", 0.3469, 0.9554, 0.7492], ["O", 0.8483, 0.1091, 0.8484], ["O", 0.2155, 0.2109, 0.6869], ["Ti", 0.2992, 0.5297, 0.8863], ["O", 0.1093, 0.1294, 0.848], ["Ti", 0.7784, 0.1721, 0.7209], ["Ti", 0.9794, 0.4137, 0.7911], ["O", 0.6048, 0.7969, 0.9653], ["O", 0.9562, 0.7722, 0.9114], ["O", 0.9918, 0.0177, 0.9608]]}, "structure_after_r2scan": {"lattice_angstrom": [[9.567, 5.524, 0.0], [-9.567, 5.524, 0.0], [0.0, 0.0, 46.221]], "sites_fractional": [["Ga", 0.0006, 0.5022, 0.6065], ["Ga", 0.1717, 0.8323, 0.6073], ["Ga", 0.0027, 0.0006, 0.6075], ["Ga", 0.1626, 0.3342, 0.6073], ["Ga", 0.3383, 0.6705, 0.6065], ["Ga", 0.3325, 0.1654, 0.6053], ["Ga", 0.4941, 0.4965, 0.6093], ["Ga", 0.67, 0.8377, 0.6092], ["Ga", 0.5003, 0.001, 0.6039], ["Ga", 0.6657, 0.3354, 0.6054], ["Ga", 0.8327, 0.6654, 0.6082], ["Ga", 0.8324, 0.1696, 0.6058], ["N", 0.1694, 0.6656, 0.5928], ["N", 0.3336, 0.9984, 0.5917], ["N", 0.165, 0.1687, 0.5932], ["N", 0.331, 0.4998, 0.5937], ["N", 0.5064, 0.8366, 0.5922], ["N", 0.4981, 0.3346, 0.593], ["N", 0.6637, 0.6668, 0.5955], ["N", 0.8358, 0.0021, 0.5941], ["N", 0.6669, 0.1686, 0.5918], ["N", 0.8336, 0.5015, 0.5929], ["N", 0.0022, 0.8326, 0.5944], ["N", 0.9978, 0.3346, 0.5921], ["Ga", 0.1672, 0.6664, 0.5509], ["Ga", 0.333, 0.9994, 0.5502], ["Ga", 0.1659, 0.1672, 0.551], ["Ga", 0.333, 0.4998, 0.5514], ["Ga", 0.5014, 0.8335, 0.5506], ["Ga", 0.4997, 0.334, 0.5509], ["Ga", 0.6657, 0.6666, 0.5522], ["Ga", 0.8334, 0.9999, 0.5514], ["Ga", 0.667, 0.1671, 0.5502], ["Ga", 0.8338, 0.5005, 0.5509], ["Ga", 0.0004, 0.833, 0.5516], ["Ga", 0.0, 0.3338, 0.5506], ["N", 0.0, 0.5, 0.537], ["N", 0.1667, 0.8333, 0.537], ["N", 0.0, 0.0, 0.537], ["N", 0.1667, 0.3333, 0.537], ["N", 0.3333, 0.6667, 0.537], ["N", 0.3333, 0.1667, 0.537], ["N", 0.5, 0.5, 0.537], ["N", 0.6667, 0.8333, 0.537], ["N", 0.5, 0.0, 0.537], ["N", 0.6667, 0.3333, 0.537], ["N", 0.8333, 0.6667, 0.537], ["N", 0.8333, 0.1667, 0.537], ["Ga", 0.0, 0.5, 0.4946], ["Ga", 0.1667, 0.8333, 0.4946], ["Ga", 0.0, 0.0, 0.4946], ["Ga", 0.1667, 0.3333, 0.4946], ["Ga", 0.3333, 0.6667, 0.4946], ["Ga", 0.3333, 0.1667, 0.4946], ["Ga", 0.5, 0.5, 0.4946], ["Ga", 0.6667, 0.8333, 0.4946], ["Ga", 0.5, 0.0, 0.4946], ["Ga", 0.6667, 0.3333, 0.4946], ["Ga", 0.8333, 0.6667, 0.4946], ["Ga", 0.8333, 0.1667, 0.4946], ["N", 0.1667, 0.6667, 0.4808], ["N", 0.3333, 1.0, 0.4808], ["N", 0.1667, 0.1667, 0.4808], ["N", 0.3333, 0.5, 0.4808], ["N", 0.5, 0.8333, 0.4808], ["N", 0.5, 0.3333, 0.4808], ["N", 0.6667, 0.6667, 0.4808], ["N", 0.8333, 1.0, 0.4808], ["N", 0.6667, 0.1667, 0.4808], ["N", 0.8333, 0.5, 0.4808], ["N", 0.0, 0.8333, 0.4808], ["N", 1.0, 0.3333, 0.4808], ["Ga", 0.1667, 0.6667, 0.4385], ["Ga", 0.3333, 1.0, 0.4385], ["Ga", 0.1667, 0.1667, 0.4385], ["Ga", 0.3333, 0.5, 0.4385], ["Ga", 0.5, 0.8333, 0.4385], ["Ga", 0.5, 0.3333, 0.4385], ["Ga", 0.6667, 0.6667, 0.4385], ["Ga", 0.8333, 1.0, 0.4385], ["Ga", 0.6667, 0.1667, 0.4385], ["Ga", 0.8333, 0.5, 0.4385], ["Ga", 0.0, 0.8333, 0.4385], ["Ga", 1.0, 0.3333, 0.4385], ["N", 0.0, 0.5, 0.4246], ["N", 0.1667, 0.8333, 0.4246], ["N", 0.0, 0.0, 0.4246], ["N", 0.1667, 0.3333, 0.4246], ["N", 0.3333, 0.6667, 0.4246], ["N", 0.3333, 0.1667, 0.4246], ["N", 0.5, 0.5, 0.4246], ["N", 0.6667, 0.8333, 0.4246], ["N", 0.5, 0.0, 0.4246], ["N", 0.6667, 0.3333, 0.4246], ["N", 0.8333, 0.6667, 0.4246], ["N", 0.8333, 0.1667, 0.4246], ["Ga", 0.0, 0.5, 0.3823], ["Ga", 0.1667, 0.8333, 0.3823], ["Ga", 0.0, 0.0, 0.3823], ["Ga", 0.1667, 0.3333, 0.3823], ["Ga", 0.3333, 0.6667, 0.3823], ["Ga", 0.3333, 0.1667, 0.3823], ["Ga", 0.5, 0.5, 0.3823], ["Ga", 0.6667, 0.8333, 0.3823], ["Ga", 0.5, 0.0, 0.3823], ["Ga", 0.6667, 0.3333, 0.3823], ["Ga", 0.8333, 0.6667, 0.3823], ["Ga", 0.8333, 0.1667, 0.3823], ["N", 0.1667, 0.6667, 0.3684], ["N", 0.3333, 1.0, 0.3684], ["N", 0.1667, 0.1667, 0.3684], ["N", 0.3333, 0.5, 0.3684], ["N", 0.5, 0.8333, 0.3684], ["N", 0.5, 0.3333, 0.3684], ["N", 0.6667, 0.6667, 0.3684], ["N", 0.8333, 1.0, 0.3684], ["N", 0.6667, 0.1667, 0.3684], ["N", 0.8333, 0.5, 0.3684], ["N", 0.0, 0.8333, 0.3684], ["N", 1.0, 0.3333, 0.3684], ["H", 0.3333, 1.0, 0.3464], ["H", 0.1667, 0.1667, 0.3464], ["H", 0.3333, 0.5, 0.3464], ["H", 0.5, 0.8333, 0.3464], ["H", 0.6667, 0.6667, 0.3464], ["H", 0.6667, 0.1667, 0.3464], ["H", 0.8333, 0.5, 0.3464], ["H", 0.0, 0.8333, 0.3464], ["H", 1.0, 0.3333, 0.3464], ["Ga", 0.0014, 0.5028, 0.9993], ["Ga", 0.1633, 0.8336, 0.9991], ["Ga", 0.999, 0.9986, 0.0001], ["Ga", 0.1683, 0.3332, 0.0011], ["Ga", 0.3327, 0.6669, 0.0021], ["Ga", 0.3355, 0.1697, 0.9993], ["Ga", 0.5051, 0.5021, 0.9991], ["Ga", 0.6627, 0.8323, 0.0029], ["Ga", 0.5037, 0.9997, 0.0], ["Ga", 0.6698, 0.3292, 0.001], ["Ga", 0.8303, 0.6647, 0.0003], ["Ga", 0.8346, 0.1649, 0.9991], ["N", 0.1642, 0.6684, 0.0142], ["N", 0.3343, 0.0014, 0.0121], ["N", 0.1674, 0.1655, 0.014], ["N", 0.3372, 0.4986, 0.0137], ["N", 0.4961, 0.8332, 0.0156], ["N", 0.5047, 0.3351, 0.0133], ["N", 0.6657, 0.6655, 0.0147], ["N", 0.8329, 0.9993, 0.0141], ["N", 0.6703, 0.1646, 0.0148], ["N", 0.8348, 0.4994, 0.0138], ["N", 0.9964, 0.832, 0.0137], ["N", 0.0014, 0.335, 0.013], ["Ga", 0.1656, 0.667, 0.0561], ["Ga", 0.3335, 0.0001, 0.0553], ["Ga", 0.1669, 0.1663, 0.0561], ["Ga", 0.3344, 0.4997, 0.0561], ["Ga", 0.4992, 0.8338, 0.057], ["Ga", 0.5008, 0.3339, 0.0558], ["Ga", 0.6664, 0.6659, 0.0565], ["Ga", 0.8337, 0.0005, 0.0562], ["Ga", 0.6674, 0.1661, 0.0564], ["Ga", 0.8339, 0.5, 0.056], ["Ga", 0.9993, 0.8331, 0.0559], ["Ga", 0.9998, 0.3337, 0.0557], ["N", 0.0, 0.5, 0.07], ["N", 0.1667, 0.8333, 0.07], ["N", 0.0, 0.0, 0.07], ["N", 0.1667, 0.3333, 0.07], ["N", 0.3333, 0.6667, 0.07], ["N", 0.3333, 0.1667, 0.07], ["N", 0.5, 0.5, 0.07], ["N", 0.6667, 0.8333, 0.07], ["N", 0.5, 0.0, 0.07], ["N", 0.6667, 0.3333, 0.07], ["N", 0.8333, 0.6667, 0.07], ["N", 0.8333, 0.1667, 0.07], ["Ga", 0.0, 0.5, 0.1124], ["Ga", 0.1667, 0.8333, 0.1124], ["Ga", 0.0, 0.0, 0.1124], ["Ga", 0.1667, 0.3333, 0.1124], ["Ga", 0.3333, 0.6667, 0.1124], ["Ga", 0.3333, 0.1667, 0.1124], ["Ga", 0.5, 0.5, 0.1124], ["Ga", 0.6667, 0.8333, 0.1124], ["Ga", 0.5, 0.0, 0.1124], ["Ga", 0.6667, 0.3333, 0.1124], ["Ga", 0.8333, 0.6667, 0.1124], ["Ga", 0.8333, 0.1667, 0.1124], ["N", 0.1667, 0.6667, 0.1262], ["N", 0.3333, 1.0, 0.1262], ["N", 0.1667, 0.1667, 0.1262], ["N", 0.3333, 0.5, 0.1262], ["N", 0.5, 0.8333, 0.1262], ["N", 0.5, 0.3333, 0.1262], ["N", 0.6667, 0.6667, 0.1262], ["N", 0.8333, 1.0, 0.1262], ["N", 0.6667, 0.1667, 0.1262], ["N", 0.8333, 0.5, 0.1262], ["N", 0.0, 0.8333, 0.1262], ["N", 1.0, 0.3333, 0.1262], ["Ga", 0.1667, 0.6667, 0.1686], ["Ga", 0.3333, 1.0, 0.1686], ["Ga", 0.1667, 0.1667, 0.1686], ["Ga", 0.3333, 0.5, 0.1686], ["Ga", 0.5, 0.8333, 0.1686], ["Ga", 0.5, 0.3333, 0.1686], ["Ga", 0.6667, 0.6667, 0.1686], ["Ga", 0.8333, 1.0, 0.1686], ["Ga", 0.6667, 0.1667, 0.1686], ["Ga", 0.8333, 0.5, 0.1686], ["Ga", 0.0, 0.8333, 0.1686], ["Ga", 1.0, 0.3333, 0.1686], ["N", 0.0, 0.5, 0.1824], ["N", 0.1667, 0.8333, 0.1824], ["N", 0.0, 0.0, 0.1824], ["N", 0.1667, 0.3333, 0.1824], ["N", 0.3333, 0.6667, 0.1824], ["N", 0.3333, 0.1667, 0.1824], ["N", 0.5, 0.5, 0.1824], ["N", 0.6667, 0.8333, 0.1824], ["N", 0.5, 0.0, 0.1824], ["N", 0.6667, 0.3333, 0.1824], ["N", 0.8333, 0.6667, 0.1824], ["N", 0.8333, 0.1667, 0.1824], ["Ga", 0.0, 0.5, 0.2248], ["Ga", 0.1667, 0.8333, 0.2248], ["Ga", 0.0, 0.0, 0.2248], ["Ga", 0.1667, 0.3333, 0.2248], ["Ga", 0.3333, 0.6667, 0.2248], ["Ga", 0.3333, 0.1667, 0.2248], ["Ga", 0.5, 0.5, 0.2248], ["Ga", 0.6667, 0.8333, 0.2248], ["Ga", 0.5, 0.0, 0.2248], ["Ga", 0.6667, 0.3333, 0.2248], ["Ga", 0.8333, 0.6667, 0.2248], ["Ga", 0.8333, 0.1667, 0.2248], ["N", 0.1667, 0.6667, 0.2386], ["N", 0.3333, 1.0, 0.2386], ["N", 0.1667, 0.1667, 0.2386], ["N", 0.3333, 0.5, 0.2386], ["N", 0.5, 0.8333, 0.2386], ["N", 0.5, 0.3333, 0.2386], ["N", 0.6667, 0.6667, 0.2386], ["N", 0.8333, 1.0, 0.2386], ["N", 0.6667, 0.1667, 0.2386], ["N", 0.8333, 0.5, 0.2386], ["N", 0.0, 0.8333, 0.2386], ["N", 1.0, 0.3333, 0.2386], ["H", 0.3333, 1.0, 0.2607], ["H", 0.1667, 0.1667, 0.2607], ["H", 0.3333, 0.5, 0.2607], ["H", 0.5, 0.8333, 0.2607], ["H", 0.6667, 0.6667, 0.2607], ["H", 0.6667, 0.1667, 0.2607], ["H", 0.8333, 0.5, 0.2607], ["H", 0.0, 0.8333, 0.2607], ["H", 1.0, 0.3333, 0.2607], ["Ti", 0.189, 0.7769, 0.6832], ["Ti", 0.6507, 0.177, 0.6652], ["Ti", 0.0059, 0.1548, 0.94], ["O", 0.3506, 0.2167, 0.9604], ["O", 0.3008, 0.6432, 0.9638], ["Ti", 0.3781, 0.4184, 0.6833], ["O", 0.3875, 0.4257, 0.9002], ["O", 0.357, 0.3172, 0.7822], ["Ti", 0.8625, 0.9423, 0.6775], ["O", 0.212, 0.3793, 0.8598], ["O", 0.9971, 0.9858, 0.6481], ["O", 0.3968, 0.8773, 0.8077], ["O", 0.0691, 0.1482, 0.7527], ["O", 0.6007, 0.564, 0.7662], ["O", 0.1588, 0.471, 0.7614], ["O", 0.6645, 0.6983, 0.9179], ["O", 0.7982, 0.5368, 0.7001], ["O", 0.5237, 0.006, 0.6442], ["O", 0.1566, 0.4621, 0.9089], ["O", 0.116, 0.3236, 0.6461], ["O", 0.4042, 0.6875, 0.9121], ["Ti", 0.7547, 0.9531, 0.8171], ["O", 0.6565, 0.763, 0.8061], ["O", 0.714, 0.0648, 0.7957], ["O", 0.8785, 0.0867, 0.7031], ["O", 0.9983, 0.5097, 0.958], ["O", 0.789, 0.7712, 0.6917], ["O", 0.2141, 0.0087, 0.7994], ["O", 0.3506, 0.6533, 0.8537], ["O", 0.8565, 0.697, 0.7958], ["O", 0.6297, 0.023, 0.6938], ["Ti", 0.5166, 0.8563, 0.6658], ["Ti", 0.1815, 0.0409, 0.6726], ["O", 0.2589, 0.3567, 0.7293], ["Ti", 0.3653, 0.9996, 0.7875], ["O", 0.3823, 0.1976, 0.8702], ["Ti", 0.8156, 0.4324, 0.9363], ["Ti", 0.0869, 0.1811, 0.7143], ["O", 0.3462, 0.5579, 0.6953], ["Ti", 0.4534, 0.0073, 0.7146], ["O", 0.9934, 0.4007, 0.8324], ["Ti", 0.2574, 0.2511, 0.878], ["O", 0.3997, 0.715, 0.6443], ["O", 0.824, 0.1928, 0.6463], ["Si", 0.6635, 0.5782, 0.9383], ["O", 0.274, 0.9714, 0.6955], ["Si", 0.8548, 0.6733, 0.6802], ["O", 0.5475, 0.0142, 0.9615], ["O", 0.52, 0.4305, 0.705], ["O", 0.0345, 0.0025, 0.701], ["Si", 0.1257, 0.8323, 0.9265], ["O", 0.1358, 0.6138, 0.7054], ["O", 0.8637, 0.5937, 0.8535], ["Ti", 0.8653, 0.5547, 0.8152], ["Si", 0.6895, 0.645, 0.7948], ["Ti", 0.6705, 0.1308, 0.9355], ["O", 0.7883, 0.6214, 0.9619], ["Ti", 0.9157, 0.7572, 0.8731], ["O", 0.6453, 0.3073, 0.6446], ["Ti", 0.3919, 0.0604, 0.8904], ["O", 0.6961, 0.3021, 0.962], ["O", 0.5299, 0.1869, 0.6958], ["O", 0.5103, 0.4984, 0.9568], ["O", 0.1854, 0.1983, 0.9149], ["O", 0.6922, 0.4768, 0.9177], ["Ti", 0.9848, 0.3454, 0.6642], ["Ti", 0.1963, 0.5051, 0.7199], ["Ti", 0.6956, 0.201, 0.7775], ["O", 0.5484, 0.1403, 0.9111], ["O", 0.0311, 0.5913, 0.7967], ["Ti", 0.644, 0.377, 0.7107], ["O", 0.1707, 0.3252, 0.9602], ["O", 0.6931, 0.8783, 0.6505], ["O", 0.0653, 0.8626, 0.8513], ["O", 0.1645, 0.7164, 0.9148], ["O", 0.6427, 0.4918, 0.8125], ["Ti", 0.5413, 0.382, 0.7795], ["O", 0.0521, 0.3388, 0.7031], ["O", 0.3857, 0.9264, 0.8676], ["O", 0.2419, 0.9824, 0.9138], ["O", 0.0799, 0.2876, 0.8001], ["O", 0.6648, 0.9704, 0.9114], ["O", 0.8197, 0.8529, 0.8676], ["O", 0.871, 0.2773, 0.7556], ["O", 0.6241, 0.098, 0.7425], ["Ti", 0.0447, 0.2755, 0.8386], ["O", 0.0209, 0.7697, 0.6859], ["Ti", 0.0799, 0.9892, 0.8242], ["O", 0.82, 0.3064, 0.9154], ["Ti", 0.2028, 0.3168, 0.7672], ["O", 0.931, 0.0975, 0.9041], ["O", 0.2016, 0.8105, 0.6455], ["Ti", 0.436, 0.8333, 0.8434], ["O", 0.1272, 0.8302, 0.9609], ["O", 0.5196, 0.179, 0.7914], ["O", 0.8553, 0.161, 0.9588], ["O", 0.3891, 0.8321, 0.6965], ["O", 0.816, 0.6423, 0.6468], ["Ti", 0.5761, 0.7937, 0.9288], ["Ti", 0.7927, 0.9948, 0.8792], ["O", 0.9999, 0.4934, 0.6465], ["Ti", 0.1716, 0.586, 0.9365], ["O", 0.4455, 0.4564, 0.6476], ["Ti", 0.3229, 0.333, 0.9397], ["O", 0.6261, 0.9118, 0.8497], ["O", 0.9249, 0.9754, 0.8079], ["O", 0.8018, 0.3711, 0.7986], ["O", 0.6389, 0.3494, 0.7497], ["O", 0.2916, 0.1087, 0.6424], ["O", 0.7949, 0.2973, 0.6946], ["O", 0.3589, 0.964, 0.7494], ["O", 0.8673, 0.1137, 0.8477], ["O", 0.2375, 0.2216, 0.686], ["Ti", 0.3146, 0.5408, 0.8863], ["O", 0.1279, 0.1378, 0.8482], ["Ti", 0.79, 0.1728, 0.7209], ["Ti", 0.0003, 0.4182, 0.7902], ["O", 0.6181, 0.8023, 0.9651], ["O", 0.9748, 0.781, 0.9107], ["O", 0.0009, 0.02, 0.9604]]}, "definitions": "The barrier for holes is the channel's valence edge less the insulator's, and that for electrons is the insulator's conduction edge less the channel's. By our own rule, the glass's valence edge passes over one filled level for every 20 anions, which in oxides usually puts it 0.2 to 0.7 eV under the highest, and with nitrogen can put it further. Its conduction edge passes over up to as many empty levels that are spread over fewer than ten atoms.", "run_times": ["r²SCAN and HSE06 on the channel's crystal (4 atoms): 11 s on 16 vCPUs (Intel Xeon).", "melt, quench and vibrations of the glass with PET-MAD, 6 runs (108 atoms): 3,238 to 3,544 s each on 4 vCPUs (AMD EPYC).", "r²SCAN relaxation of the glass in the DFT code, 6 runs (108 atoms): 211 to 749 s each on 16 vCPUs (AMD EPYC, Intel Xeon).", "levels of the glass in the DFT code, once with HSE06 and twice with dielectric-dependent PBE0, 6 runs (108 atoms): 334 to 877 s each on 16 vCPUs (AMD EPYC, Intel Xeon).", "melt and quench of the insulator on the channel with PET-MAD, 10 runs (288 atoms): 1,422 to 3,079 s each on 16 vCPUs (AMD EPYC, Intel Xeon).", "r²SCAN relaxation of the stack in the DFT code, 10 runs (378 atoms): 471 to 1,401 s each on 16 vCPUs (AMD EPYC, Intel Xeon)."]}